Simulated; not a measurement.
{"formula": "Sr4Zr3O10", "space_group": "I4/mmm", "property": "dielectric response", "method": {"name": "r²SCAN perturbation theory, at 0 K", "program": "dft", "known_error": "In our tests against measurements, in r²SCAN, electronic permittivities under 5, in transition metals' compounds, were typically 10% off (4 crystals)."}, "notes": ["The indices and the reflectance, at normal incidence, hold well below the gap and above the vibrations, and the polarisability is by Clausius and Mossotti's relation. A single permittivity is a mean over directions, and the single index and the reflectance follow from the mean electronic permittivity. The principal indices are listed lowest first, and the birefringence is their spread.", "Tensors have x along a and y in the plane of a and b, and a Born tensor is that of the atom at its site's listed position, with a row for each direction of the field. An element's sites are numbered in the structure's order.", "The listed frequencies are harmonic, at Γ and transverse, with each degenerate set given once, and a negative one is imaginary. Stability away from Γ wasn't calculated.", "The remaining notes are on the crystal's structure and ground state.", "The gap in r²SCAN is typically 20 to 30% too narrow, by our tests."], "caution": "Some of these results are doubtful; see the notes after them.", "structure": {"cell": {"a": 4.142, "c": 29.234}, "sites": [["Sr", "4e", 0, 0, 0.2958], ["Sr", "4e", 0, 0, 0.4302], ["Zr", "2a", 0, 0, 0], ["Zr", "4e", 0, 0, 0.1428], ["O", "4c", 0, 0.5, 0], ["O", "4e", 0, 0, 0.071], ["O", "4e", 0, 0, 0.2138], ["O", "8g", 0, 0.5, 0.1413]], "relaxed_in": "r²SCAN", "starting_structure": "a calculated one from the Alexandria database"}, "values": {"static_permittivity": null, "electronic_permittivity": 4.05, "ionic_permittivity": null, "refractive_index": 2.01, "principal_refractive_indices": [2.009, 2.009, 2.019], "birefringence": 0.01, "reflectance_below_the_gap": 0.113, "electronic_polarisability_Å3_per_formula_unit": 30.2, "static_permittivity_tensor": null, "electronic_permittivity_tensor": [[4.04, 0, 0], [0, 4.04, 0], [0, 0, 4.07]], "born_charges_e": [{"site": "Sr1", "mean": 2.47, "tensor": [[2.29, 0, 0], [0, 2.29, 0], [0, 0, 2.83]]}, {"site": "Sr2", "mean": 2.52, "tensor": [[2.55, 0, 0], [0, 2.55, 0], [0, 0, 2.46]]}, {"site": "Zr1", "mean": 5.81, "tensor": [[5.87, 0, 0], [0, 5.87, 0], [0, 0, 5.7]]}, {"site": "Zr2", "mean": 5.72, "tensor": [[5.82, 0, 0], [0, 5.82, 0], [0, 0, 5.53]]}, {"site": "O1", "mean": -2.78, "tensor": [[-1.86, 0, 0], [0, -4.73, 0], [0, 0, -1.77]]}, {"site": "O2", "mean": -2.76, "tensor": [[-1.86, 0, 0], [0, -1.86, 0], [0, 0, -4.57]]}, {"site": "O3", "mean": -2.53, "tensor": [[-1.88, 0, 0], [0, -1.88, 0], [0, 0, -3.84]]}, {"site": "O4", "mean": -2.77, "tensor": [[-1.87, 0, 0], [0, -4.69, 0], [0, 0, -1.74]]}], "infrared_active_frequencies_cm-1": [-48, 41, 79, 95, 136, 145, 168, 200, 210, 213, 258, 414, 520, 566, 573, 722], "permittivity_that_each_adds": null, "other_optical_frequencies_cm-1": [26, 50, 86, 131, 155, 164, 173, 187, 195, 200, 216, 235, 394, 570, 616, 762], "highest_polar_longitudinal_frequency_cm-1": 754}, "ground_state": {"method": "r²SCAN", "program": "dft", "energy_above_hull_meV_per_atom": 40, "magnetic_order": "none"}, "notes_on_the_results": {"notes": ["The static permittivity is too unsure to count as a result. A vibration at Γ is imaginary, at 48i cm⁻¹, so in r²SCAN the crystal would distort, unless zero-point motion or heat holds it. The ions' response holds only at a minimum. Moving the atoms along the vibration at 48i cm⁻¹ would lower the space group to Imm2 or Fmm2, or further, depending on how its components are combined. From the electrons and the real vibrations alone, the static permittivity would be 50.5 in the plane of a and b and 37.0 along c, with a mean of 46.0. That leaves out a polar vibration that came out imaginary or at zero, so a real crystal's value may be far higher for a field along that vibration's dipole.", "The lowest optical vibration's kinetic energy is 55% Sr and 43% O, and the highest one's 97% O.", "By site, the lowest vibration's kinetic energy is 55% Sr2, 17% O2 and 13% O1.", "The structure's symmetry forbids piezoelectricity.", "The remaining notes are on the crystal's structure and ground state.", "Another structure of this formula, one from the Materials Project in space group Pbca, lies 35 meV per atom below the crystal."]}, "run_times": {"this_property": ["r²SCAN DFPT Γ-point phonons, permittivity and Born charges with their ground state (17 atoms, 49 k-points, further k-points of its own for the field's response): 36 s on 16 vCPUs (AMD EPYC)."]}}